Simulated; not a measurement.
{"material": "amorphous SiO₂/largely crystalline HfO₂ with an oxide layer of 75% Al and 25% Pb", "family": "dipole layers between amorphous silica and largely crystalline hafnia", "design": {"dopant": "Pb", "codopant": "Al", "share": 75}, "added_cations_1e14_per_cm2": {"Al": 5.44, "Pb": 1.81}, "method": "Learned potentials made this structure. NEP89 quenched the two films, and PET-MAD relaxed them, and then, with every mass set to 25 u, melted the middle of the stack at 5000 K, held it at 3200 K for 4.5 ps, cooled it to 1400 K in 9 ps and then to 100 K, and relaxed it. r²SCAN at 500 eV (PAW, Γ point, dipole correction) then relaxed it for up to 12 steps, towards 0.12 eV/Å. Atoms tagged 0 stayed where the potentials put them, and those tagged 2 moved as one body. The undoped stacks' and crystalline oxides' values were calculated beforehand in the DFT code, with the same PAW files. A threshold shift is the vacuum step of a blank, which is the same stack with a layer of HfO₂, less this stack's.", "check_against_measurements": "This method missed its check: for six elements, differences between mean shifts were 0.32 V off, where 0.25 was allowed and predicting no change gives 0.44. That supports a large change's direction, and not its size. The other quantities are unchecked. Measured with Al alone, in other stacks: +40 mV for each 10¹⁴/cm² (Suarez-Segovia et al., IEEE Electron Device Letters), and +0.12 V for 0.56 nm of its oxide (Zheng et al., IEEE Transactions on Electron Devices, 2022). No measured shift was compared for Pb.", "limits": "There is no silicon channel, gate metal or fixed charge, and the layer was put at the interface by hand. The potentials have no explicit long-range electrostatics. PET-MAD's energies favour large dipoles more than r²SCAN's do, so it probably exaggerates differences between layers. The slab's free faces can set its gap. The melt's height is fixed by an assumed volume for each oxide, which the added thickness mostly repeats.", "note": "This is one small glass. Its step scatters from glass to glass by 0.6 to 1.2 V, depending on the layer, so only the mean of many is a prediction. A state's shares are as the DFT code divides it among the atoms, and another division would give other shares.", "zero_of_the_shifts": "The blank only adds HfO₂ to HfO₂, which should shift nothing, yet its vacuum step lies 0.26 ± 0.05 V from that of the stack with no layer, for an unknown cause. So the zero of these shifts is unsure by about that much, and those from the blank were mostly more negative than the measured ones. This layer's mean shift is negative from the blank and positive from the stack with no layer, so the calculation doesn't show which way it moves a threshold.", "threshold_shift_of_all_cells_V": {"mean": -0.208, "standard_error": 0.081, "cells": 128, "mean_from_the_stack_with_no_layer": 0.057}, "r2SCAN": {"vacuum_step_hafnia_less_silica_eV": -1.719, "slab_gap_eV": 3.865, "highest_filled_state_shares": {"O": 0.95, "Si": 0.0, "Hf": 0.02, "Al": 0.03, "Pb": 0.0}, "lowest_empty_state_shares": {"O": 0.41, "Si": 0.0, "Hf": 0.54, "Al": 0.0, "Pb": 0.04}, "threshold_shift_V": -0.138, "largest_force_left_eV_per_angstrom": 1.193, "dopants": {"Al": {"effective_coordination_number": 4.37, "oxygen_bond_angstrom": 1.822, "share_of_its_oxygens_on_Si": 0.5, "share_of_its_oxygens_on_Hf": 0.55}, "Pb": {"effective_coordination_number": 5.05, "oxygen_bond_angstrom": 2.439, "share_of_its_oxygens_on_Si": 0.2, "share_of_its_oxygens_on_Hf": 0.9}}, "Si_O_Si_bridges": 43, "oxygens_on_one_Si": 11, "O_O_bonds": 0}, "structure_from_the_learned_potentials": {"cell_angstrom": [10.5, 10.5, 29.0], "elements": "O O Si O Si O O O O O Si Si O O O O O O O Si O O Si O O O O O Si O O O O Si O Si O Si O O Si O O O Si O O O Si O Si Si Si Si Si O O O O O O O O O Si Si Si Si O Si O Si Hf O O O Hf Hf O O O O O O Hf Hf O O O O O O O O O O O O O O O Hf Hf O O Hf Hf O O Hf Hf O O O Hf O O Hf Hf Hf O Hf O O O O O Hf O O Hf Hf O Hf O O O O Hf Hf O O Hf Hf O Al O Al Al O O Pb O Al O O O Pb O Al Al O O", "tags": "0001001101111000001110110011010100000101011001001011111111001111100000001122122121212221211112212222221121111222212211221121211222112111121211121111111111111111111", "positions_angstrom": [[3.497, 2.172, 6.356], [4.709, 10.22, 8.683], [0.591, 2.062, 8.718], [7.436, 2.561, 9.318], [2.102, 1.363, 6.367], [1.678, 7.81, 5.259], [0.658, 2.09, 10.334], [3.27, 3.8, 11.544], [9.574, 1.588, 8.375], [8.589, 0.511, 10.596], [6.969, 4.004, 9.79], [9.489, 5.126, 11.418], [5.751, 3.891, 10.83], [1.025, 2.388, 5.701], [9.637, 4.157, 6.45], [4.038, 8.484, 5.911], [7.383, 0.137, 8.326], [5.687, 0.768, 6.516], [4.646, 8.369, 10.985], [4.575, 4.759, 11.527], [10.302, 6.036, 10.359], [10.448, 8.305, 8.992], [4.617, 1.023, 9.652], [8.19, 4.608, 10.641], [1.365, 6.654, 7.639], [8.922, 6.267, 8.07], [8.254, 7.619, 10.353], [2.345, 7.827, 9.908], [2.509, 8.99, 6.017], [6.505, 7.543, 12.758], [2.26, 10.498, 5.491], [3.3, 1.296, 10.554], [4.19, 7.248, 8.287], [8.236, 1.189, 9.194], [9.948, 6.637, 5.724], [6.011, 10.142, 7.658], [7.526, 5.428, 6.03], [3.901, 7.376, 9.903], [5.747, 3.474, 6.431], [5.324, 9.967, 12.96], [4.978, 2.168, 6.971], [8.935, 6.138, 12.646], [10.338, 3.898, 12.042], [4.911, 2.234, 8.614], [9.001, 5.64, 6.578], [7.092, 5.781, 14.919], [5.216, 6.1, 6.391], [1.629, 1.094, 7.915], [0.375, 2.36, 11.912], [0.963, 3.523, 8.078], [5.111, 8.43, 12.551], [9.43, 7.08, 9.398], [5.748, 0.9, 12.362], [3.225, 2.24, 11.896], [6.305, 4.823, 16.111], [4.168, 5.926, 10.502], [4.969, 5.192, 13.001], [1.805, 2.062, 12.651], [6.573, 4.87, 8.484], [2.074, 9.091, 7.569], [7.268, 1.183, 12.833], [5.796, 0.854, 10.747], [9.87, 1.326, 12.644], [4.533, 1.889, 12.826], [8.601, 0.412, 12.207], [6.244, 4.941, 6.877], [4.938, 7.596, 6.919], [1.471, 7.997, 8.565], [6.199, 8.6, 7.191], [1.042, 6.544, 6.04], [1.518, 5.007, 5.756], [0.704, 3.779, 6.476], [9.76, 8.779, 16.129], [6.094, 5.24, 17.759], [6.374, 6.542, 21.926], [9.874, 4.019, 21.736], [6.402, 3.967, 19.609], [8.124, 5.426, 22.218], [8.12, 9.305, 23.672], [4.728, 7.876, 19.379], [6.374, 4.017, 21.734], [2.667, 7.748, 17.567], [2.874, 6.541, 21.928], [7.802, 8.882, 16.082], [4.623, 5.427, 22.218], [1.122, 0.179, 22.204], [8.127, 6.866, 23.738], [8.118, 2.6, 19.812], [9.873, 1.298, 21.918], [7.584, 0.924, 16.346], [4.509, 10.385, 20.12], [1.137, 2.772, 19.571], [4.649, 5.176, 19.993], [4.621, 9.306, 23.676], [4.624, 6.866, 23.741], [1.13, 5.217, 20.052], [6.371, 9.27, 21.723], [4.622, 4.052, 23.687], [9.874, 6.544, 21.916], [4.621, 1.611, 23.733], [9.874, 9.272, 21.721], [6.374, 8.016, 23.309], [3.197, 9.263, 16.281], [1.318, 9.481, 15.783], [2.874, 9.267, 21.722], [4.526, 6.647, 17.784], [9.809, 3.807, 19.619], [9.627, 10.257, 17.984], [10.115, 4.985, 17.907], [1.122, 5.427, 22.217], [9.874, 8.014, 23.303], [1.124, 4.053, 23.689], [1.123, 1.61, 23.735], [2.871, 5.264, 17.934], [2.874, 8.015, 23.309], [2.873, 1.293, 21.917], [8.167, 10.388, 20.108], [4.637, 1.184, 18.521], [9.874, 2.76, 23.316], [6.373, 2.759, 23.315], [4.614, 2.629, 19.964], [9.843, 8.96, 19.557], [8.122, 4.052, 23.691], [1.184, 7.809, 19.821], [2.872, 4.017, 21.733], [10.219, 7.764, 17.781], [4.832, 5.836, 15.761], [4.622, 0.177, 22.202], [1.119, 6.865, 23.738], [6.373, 1.294, 21.92], [8.116, 1.125, 18.396], [2.961, 3.816, 19.571], [8.123, 1.61, 23.737], [2.798, 9.078, 19.655], [1.182, 10.336, 19.973], [8.086, 5.066, 20.087], [4.291, 7.776, 13.79], [1.122, 9.305, 23.675], [1.086, 6.378, 18.377], [8.123, 0.18, 22.203], [8.131, 7.882, 19.568], [5.072, 8.398, 16.66], [6.502, 8.873, 19.758], [2.873, 2.759, 23.312], [9.807, 4.499, 15.096], [9.324, 3.951, 16.631], [7.58, 3.754, 16.388], [8.946, 5.853, 14.472], [6.363, 2.147, 16.27], [9.754, 7.293, 14.945], [6.275, 2.362, 18.092], [3.19, 3.87, 15.823], [8.663, 9.367, 12.637], [5.49, 6.428, 14.107], [3.128, 10.274, 17.98], [6.39, 10.233, 18.287], [3.301, 2.618, 17.804], [1.055, 1.286, 17.843], [5.385, 3.463, 15.621], [8.151, 7.784, 12.083], [6.421, 9.852, 16.491], [5.046, 0.637, 16.268], [9.544, 2.558, 17.738]]}, "structure_after_r2SCAN": {"cell_angstrom": [10.5, 10.5, 29.0], "elements": "O O Si O Si O O O O O Si Si O O O O O O O Si O O Si O O O O O Si O O O O Si O Si O Si O O Si O O O Si O O O Si O Si Si Si Si Si O O O O O O O O O Si Si Si Si O Si O Si Hf O O O Hf Hf O O O O O O Hf Hf O O O O O O O O O O O O O O O Hf Hf O O Hf Hf O O Hf Hf O O O Hf O O Hf Hf Hf O Hf O O O O O Hf O O Hf Hf O Hf O O O O Hf Hf O O Hf Hf O Al O Al Al O O Pb O Al O O O Pb O Al Al O O", "tags": "0001001101111000001110110011010100000101011001001011111111001111100000001122122121212221211112212222221121111222212211221121211222112111121211121111111111111111111", "positions_angstrom": [[3.497, 2.172, 6.356], [4.709, 10.22, 8.683], [0.591, 2.062, 8.718], [7.432, 2.55, 9.305], [2.102, 1.363, 6.367], [1.678, 7.81, 5.259], [0.699, 2.021, 10.322], [3.447, 3.841, 11.835], [9.574, 1.588, 8.375], [8.581, 0.513, 10.6], [6.964, 3.989, 9.774], [9.538, 5.118, 11.271], [5.754, 3.835, 10.811], [1.025, 2.388, 5.701], [9.637, 4.157, 6.45], [4.038, 8.484, 5.911], [7.383, 0.137, 8.326], [5.687, 0.768, 6.516], [4.746, 8.202, 10.944], [4.708, 4.807, 11.579], [10.355, 6.0, 10.211], [10.448, 8.305, 8.992], [4.648, 1.031, 9.658], [8.182, 4.625, 10.598], [1.365, 6.654, 7.639], [8.922, 6.267, 8.07], [8.289, 7.615, 10.359], [2.358, 7.776, 9.904], [2.509, 8.99, 6.017], [6.672, 7.633, 12.835], [2.26, 10.498, 5.491], [3.349, 1.393, 10.56], [4.19, 7.248, 8.287], [8.236, 1.189, 9.194], [9.948, 6.637, 5.724], [6.011, 10.142, 7.658], [7.526, 5.428, 6.03], [3.895, 7.282, 9.886], [5.747, 3.474, 6.431], [5.266, 9.819, 12.889], [4.978, 2.168, 6.971], [9.088, 6.134, 12.506], [10.382, 3.894, 11.872], [4.911, 2.234, 8.614], [9.001, 5.64, 6.578], [7.65, 5.445, 14.662], [5.216, 6.1, 6.391], [1.629, 1.094, 7.915], [0.414, 2.361, 11.883], [0.963, 3.523, 8.078], [5.182, 8.265, 12.502], [9.435, 7.087, 9.369], [5.759, 0.758, 12.385], [3.286, 2.262, 11.937], [6.951, 4.264, 15.625], [4.121, 5.833, 10.503], [5.319, 5.385, 12.882], [1.84, 2.08, 12.631], [6.573, 4.87, 8.484], [2.074, 9.091, 7.569], [7.288, 1.006, 12.891], [5.812, 0.808, 10.771], [9.88, 1.373, 12.627], [4.546, 1.744, 12.874], [8.68, 0.372, 12.202], [6.244, 4.941, 6.877], [4.938, 7.596, 6.919], [1.471, 7.997, 8.565], [6.199, 8.6, 7.191], [1.042, 6.544, 6.04], [1.518, 5.007, 5.756], [0.704, 3.779, 6.476], [10.445, 8.327, 15.596], [6.848, 4.576, 17.294], [7.071, 5.978, 21.317], [10.571, 3.455, 21.128], [7.148, 3.283, 19.01], [8.82, 4.863, 21.61], [8.816, 8.742, 23.063], [5.436, 7.362, 18.75], [7.07, 3.454, 21.126], [3.38, 7.026, 16.986], [3.57, 5.978, 21.319], [8.484, 8.244, 15.43], [5.32, 4.864, 21.609], [1.819, -0.385, 21.595], [8.823, 6.303, 23.13], [8.819, 1.996, 19.212], [10.569, 0.735, 21.309], [8.377, 0.362, 15.706], [5.209, 9.858, 19.494], [1.812, 2.15, 18.985], [5.296, 4.667, 19.345], [5.318, 8.743, 23.067], [5.32, 6.302, 23.132], [1.75, 4.626, 19.487], [7.067, 8.706, 21.114], [5.318, 3.489, 23.078], [10.57, 5.981, 21.308], [5.318, 1.047, 23.124], [10.57, 8.709, 21.112], [7.071, 7.453, 22.7], [3.764, 8.438, 15.614], [1.926, 9.024, 15.265], [3.57, 8.704, 21.113], [5.155, 5.78, 17.573], [10.501, 3.23, 19.021], [10.336, 9.693, 17.408], [10.765, 4.43, 17.335], [1.819, 4.863, 21.608], [10.57, 7.451, 22.694], [1.821, 3.489, 23.08], [1.819, 1.047, 23.126], [3.456, 4.579, 17.485], [3.57, 7.452, 22.7], [3.569, 0.73, 21.308], [8.835, 9.826, 19.497], [5.36, 0.581, 17.811], [10.57, 2.197, 22.707], [7.069, 2.196, 22.706], [5.349, 2.073, 19.314], [10.552, 8.384, 18.97], [8.818, 3.489, 23.082], [1.91, 7.239, 19.244], [3.568, 3.454, 21.124], [10.917, 7.232, 17.224], [5.373, 5.251, 15.511], [5.318, -0.386, 21.594], [1.815, 6.302, 23.13], [7.069, 0.73, 21.311], [8.822, 0.542, 17.735], [3.599, 3.126, 19.002], [8.819, 1.047, 23.128], [3.527, 8.533, 19.035], [1.904, 9.778, 19.342], [8.795, 4.467, 19.496], [4.294, 7.609, 13.697], [1.818, 8.742, 23.066], [1.728, 5.801, 17.82], [8.819, -0.383, 21.594], [8.868, 7.31, 18.997], [5.857, 7.765, 15.704], [7.251, 8.314, 19.15], [3.57, 2.196, 22.704], [10.357, 4.12, 14.576], [9.966, 3.412, 16.054], [8.236, 3.174, 15.734], [9.5, 5.569, 14.189], [7.114, 1.572, 15.577], [10.663, 6.783, 14.508], [7.026, 1.757, 17.461], [3.826, 3.384, 15.278], [8.868, 9.34, 12.601], [5.955, 6.429, 14.229], [3.9, 9.61, 17.298], [7.109, 9.585, 17.607], [3.969, 1.977, 17.204], [1.792, 0.668, 17.174], [6.023, 2.942, 15.107], [8.296, 7.767, 12.091], [7.114, 9.245, 15.801], [5.856, 0.162, 15.666], [10.237, 2.005, 17.12]]}, "run_times": ["melt and quench of 2 cells with the learned potential PET-MAD, 64 runs (163 atoms): 2,264 to 5,360 s each on 4 vCPUs (AMD EPYC, Intel Xeon).", "r²SCAN relaxation, 128 runs (163 atoms): 98 to 851 s each on 16 vCPUs (AMD EPYC, Intel Xeon).", "HSE06 single point, 4 runs (163 atoms): 408 to 839 s each on 16 vCPUs (AMD EPYC, Intel Xeon)."]}